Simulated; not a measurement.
{"formula": "Ir2AuB2", "space_group": "I4/mmm", "property": "electric field gradients and quadrupole couplings", "method": {"name": "r²SCAN", "program": "dft", "known_error": "These runs use's own PAW data, which differ from the ground state's."}, "notes": ["The gradients are for atoms at rest. Vzz is the tensor's principal value of largest size. A coupling is the size of eQVzz/h, for the isotope's tabulated quadrupole moment Q (Stone, IAEA, INDC(NDS)-0833, 2021).", "Spin–orbit coupling is left out, which can move the gradients at and beside Ir and Au. In our tests it moved some heavy elements' by next to nothing, and Bi's in Bi₂Se₃ by over half."], "caution": "Some of these results are doubtful; see the notes after them.", "structure": {"cell": {"a": 2.926, "c": 14.202}, "sites": [["Ir", "4e", 0, 0, 0.3573], ["Au", "2a", 0, 0, 0], ["B", "4d", 0, 0.5, 0.25]], "relaxed_in": "r²SCAN", "starting_structure": "a calculated one from the Alexandria database"}, "values": {"sites": {"Ir": {"Vzz_1e21_V_per_m2": 9.55, "asymmetry": 0.0, "isotope": "191Ir", "quadrupole_coupling_size_MHz": 188, "highest_NQR_line_MHz": 94.2}, "Au": {"Vzz_1e21_V_per_m2": 11.1, "asymmetry": 0.0, "Vzz_axis": "along c", "isotope": "197Au", "quadrupole_coupling_size_MHz": 146, "highest_NQR_line_MHz": 73.2}, "B": {"Vzz_1e21_V_per_m2": -1.37, "asymmetry": 0.0, "isotope": "11B", "quadrupole_coupling_size_MHz": 1.34, "highest_NQR_line_MHz": 0.672}}}, "ground_state": {"method": "r²SCAN", "program": "dft", "energy_above_hull_meV_per_atom": 49, "magnetic_order": "none"}, "notes_on_the_results": {"notes": ["By Löwdin's projections in the DFT code, Au's d orbitals hold 9.67 electrons, and dxy + dx²−y² − (dxz + dyz)/2 − dz² is +0.03, with z along the axis of Vzz. These counts move charge from anions to cations, so they compare only between sites with like neighbours, and to about 0.03 electron. A positive imbalance makes Vzz more positive, but uneven p orbitals, which aren't counted, often outweigh it.", "The gradient at Au is less sure than the known error says. Those of linear gold(I) were 11 to 38% too small, and those of square-planar gold(III) up to 1.9 mm/s off, most of all where the measured one is near zero.", "The gradient at Ir is less sure than the known error says.", "At Ir and B, a coarser mesh of k-points may change the gradient by up to a quarter, or by 0.04 × 10²¹ V/m² where it is small."]}, "run_times": {"this_property": ["r²SCAN single point with electric field gradients (5 atoms, 6,400 k-points): 19 s on 4 vCPUs (Intel Xeon).", "r²SCAN single point with electric field gradients on a coarser k-mesh as a check (5 atoms, 3,125 k-points): 22 s on 4 vCPUs (Intel Xeon).", "r²SCAN single point (5 atoms, 1,600 k-points): 8 s on 4 vCPUs (AMD EPYC).", "Together these used 3.3 vCPU-minutes."]}}